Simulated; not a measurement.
{"material": "amorphous SiO₂/largely crystalline HfO₂ with an oxide layer of 75% Zr and 25% Ti", "family": "dipole layers between amorphous silica and largely crystalline hafnia", "design": {"dopant": "Zr", "codopant": "Ti", "share": 25}, "added_cations_1e14_per_cm2": {"Ti": 1.81, "Zr": 5.44}, "method": "Learned potentials made this structure. NEP89 quenched the two films, and PET-MAD relaxed them, and then, with every mass set to 25 u, melted the middle of the stack at 5000 K, held it at 3200 K for 4.5 ps, cooled it to 1400 K in 9 ps and then to 100 K, and relaxed it. r²SCAN at 500 eV (PAW, Γ point, dipole correction) then relaxed it for up to 12 steps, towards 0.12 eV/Å. Atoms tagged 0 stayed where the potentials put them, and those tagged 2 moved as one body. The undoped stacks' and crystalline oxides' values were calculated beforehand in the DFT code, with the same PAW files. A threshold shift is the vacuum step of a blank, which is the same stack with a layer of HfO₂, less this stack's.", "check_against_measurements": "This method missed its check: for six elements, differences between mean shifts were 0.32 V off, where 0.25 was allowed and predicting no change gives 0.44. That supports a large change's direction, and not its size. The other quantities are unchecked. Measured with Ti alone, in other stacks: about +0.25 V for 1 nm of its oxide (Maeng et al., Applied Physics Letters 96, 082905, 2010). No measured shift was compared for Zr.", "limits": "There is no silicon channel, gate metal or fixed charge, and the layer was put at the interface by hand. The potentials have no explicit long-range electrostatics. PET-MAD's energies favour large dipoles more than r²SCAN's do, so it probably exaggerates differences between layers. The slab's free faces can set its gap. The melt's height is fixed by an assumed volume for each oxide, which the added thickness mostly repeats.", "note": "This is one small glass. Its step scatters from glass to glass by 0.6 to 1.2 V, depending on the layer, so only the mean of many is a prediction. A state's shares are as the DFT code divides it among the atoms, and another division would give other shares.", "zero_of_the_shifts": "The blank only adds HfO₂ to HfO₂, which should shift nothing, yet its vacuum step lies 0.26 ± 0.05 V from that of the stack with no layer, for an unknown cause. So the zero of these shifts is unsure by about that much, and those from the blank were mostly more negative than the measured ones. This layer's mean shift is negative from the blank and positive from the stack with no layer, so the calculation doesn't show which way it moves a threshold.", "threshold_shift_of_all_cells_V": {"mean": -0.047, "standard_error": 0.061, "cells": 127, "mean_from_the_stack_with_no_layer": 0.218}, "r2SCAN": {"vacuum_step_hafnia_less_silica_eV": -1.608, "slab_gap_eV": 3.903, "highest_filled_state_shares": {"Si": 0.01, "O": 0.94, "Hf": 0.01, "Zr": 0.03, "Ti": 0.01}, "lowest_empty_state_shares": {"Si": 0.01, "O": 0.21, "Hf": 0.01, "Zr": 0.03, "Ti": 0.74}, "threshold_shift_V": -0.305, "largest_force_left_eV_per_angstrom": 0.104, "dopants": {"Ti": {"effective_coordination_number": 3.81, "oxygen_bond_angstrom": 1.824, "share_of_its_oxygens_on_Si": 0.5, "share_of_its_oxygens_on_Hf": 0.38}, "Zr": {"effective_coordination_number": 5.2, "oxygen_bond_angstrom": 2.074, "share_of_its_oxygens_on_Si": 0.32, "share_of_its_oxygens_on_Hf": 0.71}}, "Si_O_Si_bridges": 40, "oxygens_on_one_Si": 16, "O_O_bonds": 0}, "structure_from_the_learned_potentials": {"cell_angstrom": [10.5, 10.5, 29.0], "elements": "Si Si O O O O Si Si O Si Si Si O O Si O O O O O Si Si Si O Si Si O O Si Si O Si O O O O O Si Si O O O O O O O O O O O Si O Si O O O Si O O O Si O O O O O O O O Si Si O O O O O O O O Hf Hf O Hf Hf O O Hf O O Hf Hf O O O Hf O O O O O O O Hf O O Hf Hf Hf Hf O O Hf Hf O O O Hf Hf O O O O O O Hf O O Hf Hf O O O O Hf O O Hf O O O Hf O Hf O O Zr Ti Zr O O O O O O O Zr O O Ti O O Zr Zr Zr O O O O", "tags": "010100010111011111010101011000001110111100011011101101011010000110011010122222112222222112211212121211111112222112212221112122121212211111221111111111111111111111111111", "positions_angstrom": [[0.085, 1.847, 6.219], [1.071, 8.179, 9.239], [5.733, 1.923, 8.881], [8.225, 5.682, 10.172], [9.48, 2.924, 5.588], [9.494, 8.159, 6.159], [8.336, 3.964, 6.214], [1.832, 10.359, 11.536], [6.788, 7.422, 5.929], [8.346, 4.242, 10.832], [6.88, 1.867, 9.978], [8.735, 1.647, 15.207], [6.843, 3.628, 5.64], [7.61, 2.623, 14.422], [4.829, 7.674, 11.273], [1.416, 6.108, 16.473], [1.779, 3.392, 16.268], [2.206, 9.393, 12.808], [8.656, 5.58, 6.11], [6.393, 5.084, 14.035], [0.212, 9.227, 6.51], [1.054, 4.622, 12.893], [4.4, 2.756, 8.486], [4.463, 3.797, 12.82], [8.275, 7.118, 6.591], [8.826, 7.072, 9.667], [1.366, 9.14, 10.522], [4.267, 8.167, 5.147], [3.259, 9.254, 5.898], [3.869, 7.798, 8.266], [1.657, 8.867, 5.786], [5.261, 3.991, 5.901], [7.267, 9.543, 12.591], [5.025, 7.516, 14.312], [3.854, 5.263, 15.79], [4.216, 2.88, 5.276], [4.753, 9.209, 11.958], [5.912, 10.349, 12.317], [7.731, 4.182, 13.897], [3.752, 3.384, 9.776], [1.594, 2.156, 5.67], [10.28, 0.24, 6.023], [2.362, 7.375, 8.694], [4.683, 7.893, 9.67], [3.05, 0.827, 11.175], [8.092, 7.309, 8.211], [8.314, 1.512, 9.279], [4.234, 2.093, 16.062], [7.019, 3.369, 10.551], [3.715, 9.208, 7.468], [0.484, 1.761, 13.266], [8.597, 8.115, 10.9], [5.203, 6.975, 5.826], [9.521, 2.376, 16.406], [8.313, 3.641, 7.795], [1.996, 1.722, 13.897], [7.625, 8.0, 12.218], [0.012, 2.103, 7.82], [10.44, 7.054, 9.497], [4.516, 6.73, 7.266], [3.172, 1.799, 5.947], [5.078, 5.465, 5.201], [3.427, 1.845, 7.558], [4.874, 9.645, 16.097], [9.642, 3.557, 10.064], [3.462, 0.288, 5.39], [4.916, 3.97, 7.513], [5.251, 0.367, 13.736], [6.257, 0.959, 11.202], [9.313, 2.744, 8.688], [2.202, 4.891, 15.798], [0.502, 9.185, 8.128], [5.113, 7.73, 18.198], [4.338, 4.331, 22.04], [1.862, 2.576, 23.798], [4.67, 6.081, 23.851], [9.92, 2.574, 23.852], [1.862, 6.078, 23.798], [0.656, 2.341, 19.332], [9.197, 6.149, 18.246], [3.228, 9.578, 22.325], [7.11, 9.579, 23.796], [5.816, 7.827, 23.426], [0.564, 4.323, 23.427], [4.338, 0.829, 22.041], [1.81, 7.828, 21.839], [0.563, 7.824, 23.426], [0.029, 7.514, 18.888], [2.92, 0.92, 18.03], [0.566, 0.824, 23.427], [8.478, 9.577, 22.324], [2.55, 6.144, 20.148], [5.689, 5.872, 19.61], [9.59, 0.825, 22.04], [4.38, 2.56, 18.401], [7.061, 7.824, 21.839], [0.016, 9.644, 16.976], [1.862, 9.576, 23.798], [0.5, 9.803, 19.806], [7.112, 6.08, 23.799], [8.275, 2.62, 20.17], [3.082, 9.589, 20.133], [6.87, 4.236, 19.703], [5.688, 0.875, 17.883], [5.717, 2.473, 19.936], [1.768, 7.973, 19.686], [1.849, 4.288, 19.637], [3.227, 6.08, 22.325], [5.813, 0.827, 23.427], [4.67, 9.577, 23.851], [7.108, 2.576, 23.796], [1.815, 0.796, 19.769], [4.453, 5.601, 13.741], [9.921, 6.075, 23.849], [1.81, 4.327, 21.842], [8.551, 0.8, 18.419], [8.477, 2.574, 22.326], [8.478, 6.075, 22.324], [4.668, 2.58, 23.853], [5.696, 9.625, 19.729], [3.057, 2.541, 20.172], [8.749, 4.909, 14.932], [9.588, 4.323, 22.041], [8.204, 4.347, 18.158], [3.228, 2.579, 22.324], [7.06, 0.826, 21.84], [8.161, 9.578, 20.288], [5.813, 4.328, 23.428], [5.814, 0.817, 15.739], [7.058, 4.329, 21.842], [8.195, 6.071, 20.15], [1.81, 0.829, 21.84], [9.589, 7.826, 22.037], [6.632, 7.75, 19.743], [6.686, 6.238, 16.519], [2.53, 8.377, 17.854], [6.963, 0.777, 19.71], [3.306, 4.33, 18.29], [4.339, 7.829, 22.038], [9.92, 9.575, 23.851], [9.419, 9.422, 18.566], [0.127, 4.729, 18.748], [1.095, 8.192, 16.157], [9.846, 1.073, 14.179], [7.742, 0.484, 15.712], [5.031, 5.763, 17.486], [1.174, 7.768, 13.203], [3.345, 2.83, 11.595], [1.829, 4.034, 11.622], [0.571, 0.865, 11.901], [0.086, 8.396, 14.348], [2.354, 9.908, 15.563], [8.128, 7.335, 13.581], [8.375, 4.32, 12.424], [3.812, 6.684, 12.027], [2.364, 1.473, 15.879], [5.779, 3.909, 17.857], [0.479, 6.106, 12.635], [8.022, 6.535, 15.258], [6.332, 7.198, 11.625], [7.985, 7.952, 18.318], [9.45, 2.763, 18.356], [3.863, 9.041, 14.252], [4.306, 9.532, 18.157], [0.086, 3.348, 13.264], [2.165, 4.832, 14.116], [9.388, 7.01, 16.376], [2.43, 7.494, 14.487]]}, "structure_after_r2SCAN": {"cell_angstrom": [10.5, 10.5, 29.0], "elements": "Si Si O O O O Si Si O Si Si Si O O Si O O O O O Si Si Si O Si Si O O Si Si O Si O O O O O Si Si O O O O O O O O O O O Si O Si O O O Si O O O Si O O O O O O O O Si Si O O O O O O O O Hf Hf O Hf Hf O O Hf O O Hf Hf O O O Hf O O O O O O O Hf O O Hf Hf Hf Hf O O Hf Hf O O O Hf Hf O O O O O O Hf O O Hf Hf O O O O Hf O O Hf O O O Hf O Hf O O Zr Ti Zr O O O O O O O Zr O O Ti O O Zr Zr Zr O O O O", "tags": "010100010111011111010101011000001110111100011011101101011010000110011010122222112222222112211212121211111112222112212221112122121212211111221111111111111111111111111111", "positions_angstrom": [[0.085, 1.847, 6.219], [1.076, 8.182, 9.237], [5.733, 1.923, 8.881], [8.273, 5.703, 10.22], [9.48, 2.924, 5.588], [9.494, 8.159, 6.159], [8.336, 3.964, 6.214], [1.924, 10.39, 11.47], [6.788, 7.422, 5.929], [8.381, 4.241, 10.829], [6.905, 1.898, 9.942], [8.927, 1.667, 15.207], [6.843, 3.628, 5.64], [7.727, 2.631, 14.486], [4.886, 7.723, 11.25], [1.576, 6.214, 16.432], [1.944, 3.483, 16.223], [2.352, 9.464, 12.752], [8.656, 5.58, 6.11], [6.487, 5.073, 14.033], [0.212, 9.227, 6.51], [1.152, 4.694, 12.849], [4.4, 2.756, 8.486], [4.538, 3.838, 12.786], [8.275, 7.118, 6.591], [8.849, 7.073, 9.644], [1.388, 9.136, 10.527], [4.267, 8.167, 5.147], [3.259, 9.254, 5.898], [3.869, 7.798, 8.266], [1.657, 8.867, 5.786], [5.261, 3.991, 5.901], [7.359, 9.553, 12.583], [5.152, 7.575, 14.3], [3.993, 5.352, 15.709], [4.216, 2.88, 5.276], [4.86, 9.258, 11.934], [6.026, 10.382, 12.282], [7.829, 4.192, 13.912], [3.771, 3.393, 9.781], [1.594, 2.156, 5.67], [10.28, 0.24, 6.023], [2.362, 7.375, 8.694], [4.706, 7.929, 9.654], [3.134, 0.834, 11.046], [8.092, 7.309, 8.211], [8.33, 1.51, 9.258], [4.428, 2.227, 15.925], [7.041, 3.404, 10.503], [3.715, 9.208, 7.468], [0.62, 1.839, 13.2], [8.606, 8.172, 10.819], [5.203, 6.975, 5.826], [9.719, 2.465, 16.352], [8.313, 3.641, 7.795], [2.172, 1.851, 13.754], [7.696, 8.017, 12.166], [0.012, 2.103, 7.82], [10.459, 7.044, 9.481], [4.516, 6.73, 7.266], [3.172, 1.799, 5.947], [5.078, 5.465, 5.201], [3.427, 1.845, 7.558], [5.057, 9.812, 16.01], [9.666, 3.553, 10.056], [3.462, 0.288, 5.39], [4.916, 3.97, 7.513], [5.39, 0.457, 13.677], [6.353, 0.98, 11.175], [9.313, 2.744, 8.688], [2.343, 4.991, 15.746], [0.502, 9.185, 8.128], [5.304, 7.911, 18.08], [4.501, 4.528, 21.928], [2.025, 2.773, 23.686], [4.834, 6.278, 23.74], [10.083, 2.771, 23.74], [2.025, 6.275, 23.686], [0.864, 2.53, 19.225], [9.386, 6.322, 18.16], [3.391, 9.775, 22.213], [7.274, 9.776, 23.684], [5.979, 8.024, 23.314], [0.727, 4.52, 23.315], [4.501, 1.026, 21.929], [1.973, 8.025, 21.727], [0.726, 8.021, 23.314], [0.219, 7.706, 18.752], [3.108, 1.086, 17.914], [0.729, 1.021, 23.315], [8.642, 9.774, 22.212], [2.734, 6.336, 20.043], [5.876, 6.058, 19.484], [9.753, 1.022, 21.928], [4.572, 2.745, 18.286], [7.224, 8.021, 21.727], [0.17, 9.797, 16.836], [2.025, 9.773, 23.686], [0.691, 10.001, 19.663], [7.275, 6.276, 23.687], [8.458, 2.827, 20.068], [3.266, 9.774, 20.024], [7.049, 4.423, 19.583], [5.883, 1.072, 17.774], [5.897, 2.666, 19.829], [1.949, 8.163, 19.568], [2.045, 4.475, 19.534], [3.39, 6.277, 22.213], [5.976, 1.024, 23.315], [4.833, 9.774, 23.739], [7.271, 2.773, 23.684], [2.009, 0.985, 19.657], [4.578, 5.646, 13.683], [10.084, 6.272, 23.737], [1.974, 4.524, 21.73], [8.742, 0.998, 18.355], [8.64, 2.771, 22.214], [8.641, 6.272, 22.212], [4.831, 2.778, 23.741], [5.871, 9.815, 19.609], [3.254, 2.727, 20.06], [8.877, 4.944, 14.897], [9.751, 4.52, 21.929], [8.393, 4.522, 18.042], [3.391, 2.776, 22.212], [7.223, 1.023, 21.728], [8.324, 9.749, 20.173], [5.976, 4.525, 23.316], [6.033, 0.961, 15.636], [7.221, 4.526, 21.73], [8.372, 6.268, 20.037], [1.974, 1.026, 21.728], [9.752, 8.023, 21.925], [6.824, 7.951, 19.614], [6.882, 6.383, 16.453], [2.714, 8.535, 17.746], [7.136, 0.963, 19.596], [3.495, 4.514, 18.186], [4.502, 8.026, 21.926], [10.083, 9.772, 23.739], [9.597, 9.619, 18.439], [0.301, 4.909, 18.696], [1.235, 8.301, 16.07], [10.028, 1.128, 14.153], [7.95, 0.489, 15.711], [5.196, 5.946, 17.38], [1.334, 7.822, 13.127], [3.385, 2.837, 11.602], [1.911, 4.094, 11.577], [0.681, 0.921, 11.849], [0.234, 8.478, 14.254], [2.523, 10.032, 15.472], [8.28, 7.322, 13.476], [8.432, 4.241, 12.421], [3.847, 6.773, 12.025], [2.572, 1.593, 15.761], [5.963, 4.094, 17.749], [0.579, 6.172, 12.584], [8.209, 6.605, 15.186], [6.375, 7.213, 11.624], [8.175, 8.14, 18.192], [9.653, 2.96, 18.276], [4.021, 9.12, 14.21], [4.481, 9.706, 18.045], [0.193, 3.415, 13.235], [2.262, 4.926, 14.07], [9.581, 7.118, 16.268], [2.564, 7.594, 14.451]]}, "run_times": ["melt and quench of 2 cells with the learned potential PET-MAD, 64 runs (168 atoms): 2,771 to 4,837 s each on 4 vCPUs (AMD EPYC, Intel Xeon).", "r²SCAN relaxation, 128 runs (168 atoms): 106 to 725 s each on 16 vCPUs (AMD EPYC, Intel Xeon).", "HSE06 single point, 4 runs (168 atoms): 511 to 561 s each on 16 vCPUs (AMD EPYC)."]}